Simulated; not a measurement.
{"material": "amorphous SiO₂/largely crystalline HfO₂ with an oxide layer of 75% Sc and 25% Gd", "family": "dipole layers between amorphous silica and largely crystalline hafnia", "design": {"dopant": "Sc", "codopant": "Gd", "share": 25}, "added_cations_1e14_per_cm2": {"Gd": 1.81, "Sc": 5.44}, "method": "Learned potentials made this structure. NEP89 quenched the two films, and PET-MAD relaxed them, and then, with every mass set to 25 u, melted the middle of the stack at 5000 K, held it at 3200 K for 4.5 ps, cooled it to 1400 K in 9 ps and then to 100 K, and relaxed it. r²SCAN in VASP at 420 eV (PAW, Γ point, dipole correction) then relaxed it for up to 12 steps, towards 0.12 eV/Å. Atoms tagged 0 stayed where the potentials put them, and those tagged 2 moved as one body. A threshold shift is the vacuum step of a blank, which is the same stack with a layer of HfO₂, less this stack's. The learned potential is poor for open 4f shells, so it melted Y in place of Gd, and only the DFT relaxation tells the two apart. There Gd is trivalent, with its 4f electrons held in the core, so their levels are left out of the gap. Our DFT code has no PAW file of Eu, Gd or Yb with 4f in the core, so VASP calculated these cells. The undoped ones are our DFT code's.", "check_against_measurements": "This method missed its check: for six elements, differences between mean shifts were 0.32 V off, where 0.25 was allowed and predicting no change gives 0.44. That supports a large change's direction, and not its size. The other quantities are unchecked. Measured with Gd alone, in other stacks: about −0.35 V from a cap of unknown dose, though +0.11 V without the gate's silicon overlayer (Caraveo-Frescas et al., Applied Physics Letters, 2012). Measured with Sc alone, in other stacks: −0.05 V for a whole film of its oxide, with fixed charge taken out (Adachi et al., ECS Transactions 11(4), 157, 2007).", "limits": "There is no silicon channel, gate metal or fixed charge, and the layer was put at the interface by hand. The potentials have no explicit long-range electrostatics. PET-MAD's energies favour large dipoles more than r²SCAN's do, so it probably exaggerates differences between layers. The slab's free faces can set its gap. The melt's height is fixed by an assumed volume for each oxide, which the added thickness mostly repeats.", "note": "This is one small glass. Its step scatters from glass to glass by 0.6 to 1.2 V, depending on the layer, so only the mean of many is a prediction. A state's shares are of its weight inside VASP's PAW spheres, and another division would give other shares.", "zero_of_the_shifts": "The blank only adds HfO₂ to HfO₂, which should shift nothing, yet its vacuum step lies 0.26 ± 0.05 V from that of the stack with no layer, for an unknown cause. So the zero of these shifts is unsure by about that much, and those from the blank were mostly more negative than the measured ones.", "threshold_shift_of_all_cells_V": {"mean": -0.302, "standard_error": 0.073, "cells": 128, "mean_from_the_stack_with_no_layer": -0.037}, "r2SCAN": {"vacuum_step_hafnia_less_silica_eV": -0.778, "slab_gap_eV": 4.049, "highest_filled_state_shares": {"O": 0.95, "Si": 0.0, "Hf": 0.05, "Sc": 0.0, "Gd": 0.0}, "lowest_empty_state_shares": {"O": 0.11, "Si": 0.01, "Hf": 0.1, "Sc": 0.73, "Gd": 0.06}, "threshold_shift_V": -1.083, "largest_force_left_eV_per_angstrom": 0.216, "dopants": {"Gd": {"effective_coordination_number": 5.87, "oxygen_bond_angstrom": 2.321, "share_of_its_oxygens_on_Si": 0.46, "share_of_its_oxygens_on_Hf": 0.54}, "Sc": {"effective_coordination_number": 4.66, "oxygen_bond_angstrom": 2.057, "share_of_its_oxygens_on_Si": 0.36, "share_of_its_oxygens_on_Hf": 0.64}}, "Si_O_Si_bridges": 43, "oxygens_on_one_Si": 10, "O_O_bonds": 0}, "structure_from_the_learned_potentials": {"cell_angstrom": [10.5, 10.5, 29.0], "elements": "O O O O Si O Si O O O O O Si O O Si Si Si O Si Si O O O Si O Si O O Si O O O Si O O O O O Si Si O O Si O O O O O Si Si O O O O O O Si Si O Si O O O Si Si O O Si O O Si O Hf Hf O O O O O O O O O O O O Hf O O Hf Hf O O O Hf Hf O O Hf O Hf Hf O Hf Hf Hf Hf O O Hf O Hf O O O O O O O O O O Hf O O O O Hf Hf Hf Hf O O O O Hf O Hf O O Hf O O O O O O O O Sc O O Sc Sc O Gd O Gd O O Sc Sc Sc", "tags": "01001111001000010100011011110001001000001110110010001011111100011010110121211222221112211222122211121112112111222212111121112122211212222221211111111111111111111111", "positions_angstrom": [[7.958, 3.794, 7.743], [6.076, 8.52, 10.174], [5.118, 6.359, 5.443], [9.864, 5.05, 6.192], [2.852, 9.799, 9.607], [0.807, 2.881, 9.886], [3.39, 4.44, 11.04], [6.353, 10.094, 12.257], [9.252, 0.925, 7.894], [0.346, 1.408, 5.761], [4.646, 3.645, 11.754], [6.62, 9.999, 7.757], [1.799, 3.466, 8.705], [5.679, 4.941, 7.532], [5.818, 0.955, 5.584], [1.201, 8.289, 11.628], [1.825, 1.175, 6.439], [6.015, 8.573, 11.803], [1.164, 7.209, 6.65], [4.845, 2.131, 6.135], [5.746, 4.946, 5.899], [6.375, 3.618, 9.797], [6.774, 2.214, 11.991], [1.703, 10.051, 6.444], [1.016, 1.416, 10.584], [4.584, 8.12, 12.504], [7.951, 6.249, 11.862], [7.027, 4.901, 11.951], [5.318, 7.782, 7.772], [0.31, 5.913, 7.224], [3.46, 8.271, 6.098], [2.196, 4.259, 12.112], [8.858, 8.914, 8.923], [5.643, 9.071, 8.706], [2.521, 8.99, 10.981], [2.117, 8.838, 8.523], [7.311, 4.863, 5.434], [4.976, 3.59, 5.383], [1.847, 2.175, 7.727], [2.095, 8.552, 6.925], [9.438, 7.488, 9.518], [8.452, 2.846, 15.597], [7.888, 0.509, 10.302], [9.296, 1.217, 6.265], [1.407, 4.381, 15.268], [3.143, 3.938, 9.516], [4.357, 10.012, 9.024], [9.771, 6.56, 8.249], [9.265, 6.1, 12.746], [6.4, 3.652, 8.216], [5.002, 7.804, 6.172], [8.697, 2.614, 5.689], [0.25, 7.682, 10.468], [8.28, 0.032, 5.715], [10.415, 0.291, 10.112], [8.649, 0.738, 12.976], [3.842, 6.021, 11.099], [9.058, 0.032, 9.256], [7.474, 0.753, 11.881], [1.949, 7.118, 12.573], [6.719, 10.214, 6.12], [3.318, 1.574, 5.861], [5.481, 2.404, 7.645], [1.051, 1.472, 12.188], [8.182, 4.274, 16.256], [8.514, 4.124, 6.246], [2.395, 0.806, 9.938], [6.064, 8.851, 5.495], [6.242, 3.601, 11.392], [8.32, 6.647, 10.331], [1.253, 4.799, 7.956], [3.592, 6.822, 12.498], [6.312, 2.423, 21.794], [9.396, 9.452, 19.211], [7.776, 2.42, 23.186], [0.228, 0.777, 15.46], [8.633, 0.617, 17.845], [1.059, 5.923, 21.797], [1.059, 9.427, 21.793], [1.062, 2.426, 21.803], [9.034, 9.436, 21.596], [3.823, 7.677, 23.552], [10.177, 0.668, 19.96], [8.719, 4.261, 17.851], [0.187, 7.494, 15.637], [6.629, 4.168, 23.616], [3.786, 9.437, 21.597], [1.472, 0.776, 17.064], [4.944, 4.185, 19.972], [3.821, 4.175, 23.563], [5.199, 7.671, 22.087], [7.781, 5.92, 23.185], [8.668, 7.791, 17.853], [1.384, 7.676, 23.606], [9.037, 2.424, 21.604], [5.193, 0.673, 22.086], [8.572, 7.686, 15.895], [7.413, 6.03, 19.287], [2.46, 4.148, 19.31], [10.443, 0.676, 22.088], [5.03, 0.663, 19.968], [6.488, 7.666, 18.476], [3.669, 9.441, 19.545], [6.634, 7.671, 23.612], [3.648, 5.884, 19.393], [6.532, 0.709, 18.434], [7.781, 9.424, 23.182], [3.637, 2.437, 19.393], [3.329, 7.958, 16.122], [2.612, 7.735, 19.051], [2.531, 5.923, 23.182], [6.308, 9.422, 21.797], [2.53, 2.424, 23.191], [9.069, 4.175, 23.56], [7.389, 2.414, 19.225], [1.377, 0.673, 23.615], [0.743, 9.428, 17.75], [2.774, 2.553, 17.276], [5.021, 7.702, 20.001], [5.188, 6.004, 18.13], [9.068, 0.672, 23.561], [0.451, 5.942, 17.916], [0.351, 2.411, 17.802], [9.409, 5.926, 19.312], [6.626, 0.673, 23.612], [3.797, 5.909, 13.84], [3.819, 0.676, 23.559], [1.38, 4.177, 23.617], [10.446, 7.676, 22.084], [9.379, 2.41, 19.254], [1.605, 7.576, 17.17], [10.445, 4.172, 22.092], [3.294, 0.336, 16.039], [9.036, 5.926, 21.6], [9.073, 7.677, 23.553], [3.788, 5.921, 21.6], [2.53, 9.428, 23.181], [3.786, 2.428, 21.605], [5.193, 4.169, 22.091], [10.147, 4.16, 19.982], [6.31, 5.919, 21.8], [1.445, 4.181, 17.395], [10.165, 7.714, 19.964], [2.874, 5.677, 17.27], [6.374, 7.662, 16.34], [6.58, 4.537, 16.527], [6.174, 0.64, 16.388], [2.61, 0.605, 19.027], [8.783, 5.589, 15.471], [0.385, 9.086, 12.726], [8.567, 0.859, 15.814], [7.344, 9.437, 19.259], [5.183, 2.436, 18.08], [2.903, 3.995, 13.933], [6.504, 4.248, 18.59], [4.367, 3.603, 15.137], [0.306, 5.971, 14.097], [5.031, 9.384, 18.038], [4.74, 5.837, 15.966], [8.486, 9.457, 15.217], [7.068, 7.511, 12.428], [0.017, 0.351, 13.425], [4.51, 2.02, 16.252], [4.736, 9.363, 16.094]]}, "structure_after_r2SCAN": {"cell_angstrom": [10.5, 10.5, 29.0], "elements": "O O O O Si O Si O O O O O Si O O Si Si Si O Si Si O O O Si O Si O O Si O O O Si O O O O O Si Si O O Si O O O O O Si Si O O O O O O Si Si O Si O O O Si Si O O Si O O Si O Hf Hf O O O O O O O O O O O O Hf O O Hf Hf O O O Hf Hf O O Hf O Hf Hf O Hf Hf Hf Hf O O Hf O Hf O O O O O O O O O O Hf O O O O Hf Hf Hf Hf O O O O Hf O Hf O O Hf O O O O O O O O Sc O O Sc Sc O Gd O Gd O O Sc Sc Sc", "tags": "01001111001000010100011011110001001000001110110010001011111100011010110121211222221112211222122211121112112111222212111121112122211212222221211111111111111111111111", "positions_angstrom": [[7.958, 3.794, 7.743], [6.152, 8.568, 10.159], [5.118, 6.359, 5.443], [9.864, 5.05, 6.192], [2.852, 9.83, 9.576], [0.799, 2.899, 9.876], [3.396, 4.516, 10.936], [6.473, 10.088, 12.303], [9.252, 0.925, 7.894], [0.346, 1.408, 5.761], [4.614, 3.688, 11.723], [6.62, 9.999, 7.757], [1.799, 3.466, 8.705], [5.679, 4.941, 7.532], [5.818, 0.955, 5.584], [1.244, 8.254, 11.523], [1.825, 1.175, 6.439], [6.116, 8.592, 11.78], [1.164, 7.209, 6.65], [4.845, 2.131, 6.135], [5.746, 4.946, 5.899], [6.367, 3.632, 9.798], [6.722, 2.207, 11.985], [1.703, 10.051, 6.444], [1.042, 1.422, 10.548], [4.666, 8.146, 12.419], [7.998, 6.232, 11.823], [7.022, 4.913, 11.953], [5.318, 7.782, 7.772], [0.31, 5.913, 7.224], [3.46, 8.271, 6.098], [2.192, 4.387, 12.012], [8.858, 8.914, 8.923], [5.643, 9.071, 8.706], [2.543, 9.045, 10.953], [2.117, 8.838, 8.523], [7.311, 4.863, 5.434], [4.976, 3.59, 5.383], [1.847, 2.175, 7.727], [2.095, 8.552, 6.925], [9.435, 7.484, 9.501], [9.012, 2.839, 15.151], [7.914, 0.54, 10.298], [9.296, 1.217, 6.265], [1.811, 4.182, 15.008], [3.175, 3.916, 9.456], [4.357, 10.012, 9.024], [9.771, 6.56, 8.249], [9.363, 6.074, 12.607], [6.4, 3.652, 8.216], [5.002, 7.804, 6.172], [8.697, 2.614, 5.689], [0.299, 7.632, 10.37], [8.28, 0.032, 5.715], [10.441, 0.294, 10.086], [8.745, 0.865, 12.927], [3.919, 6.07, 10.917], [9.071, 0.032, 9.254], [7.539, 0.798, 11.883], [2.063, 7.116, 12.417], [6.719, 10.214, 6.12], [3.318, 1.574, 5.861], [5.481, 2.404, 7.645], [1.168, 1.46, 12.134], [8.693, 4.212, 15.893], [8.514, 4.124, 6.246], [2.409, 0.844, 9.855], [6.064, 8.851, 5.495], [6.236, 3.613, 11.391], [8.29, 6.652, 10.282], [1.253, 4.799, 7.956], [3.693, 6.838, 12.353], [6.854, 2.377, 21.332], [9.937, 9.4, 18.772], [8.319, 2.375, 22.725], [0.728, 0.778, 15.188], [9.136, 0.621, 17.476], [1.601, 5.878, 21.336], [1.602, 9.382, 21.332], [1.604, 2.381, 21.342], [9.577, 9.391, 21.135], [4.366, 7.631, 23.091], [10.718, 0.606, 19.523], [9.249, 4.16, 17.472], [0.735, 7.332, 15.209], [7.172, 4.123, 23.154], [4.329, 9.392, 21.136], [2.006, 0.728, 16.689], [5.484, 4.144, 19.532], [4.364, 4.129, 23.102], [5.742, 7.626, 21.626], [8.324, 5.874, 22.724], [9.224, 7.778, 17.396], [1.927, 7.63, 23.144], [9.58, 2.378, 21.143], [5.736, 0.628, 21.624], [9.162, 7.672, 15.454], [7.968, 6.015, 18.817], [3.025, 4.103, 18.922], [10.986, 0.63, 21.627], [5.577, 0.601, 19.541], [7.041, 7.64, 18.011], [4.222, 9.37, 19.095], [7.177, 7.625, 23.15], [4.191, 5.85, 18.944], [7.061, 0.663, 18.057], [8.324, 9.379, 22.721], [4.169, 2.38, 18.965], [3.86, 7.919, 15.732], [3.17, 7.679, 18.609], [3.074, 5.878, 22.721], [6.851, 9.377, 21.336], [3.072, 2.379, 22.73], [9.611, 4.129, 23.098], [7.905, 2.359, 18.846], [1.92, 0.628, 23.154], [1.295, 9.347, 17.32], [3.319, 2.51, 16.892], [5.582, 7.676, 19.55], [5.727, 5.996, 17.696], [9.611, 0.627, 23.1], [0.984, 5.892, 17.528], [0.916, 2.34, 17.473], [9.948, 5.883, 18.894], [7.168, 0.628, 23.15], [3.947, 5.846, 13.603], [4.362, 0.63, 23.098], [1.923, 4.132, 23.156], [10.989, 7.63, 21.622], [9.895, 2.353, 18.856], [2.12, 7.49, 16.733], [10.988, 4.127, 21.63], [3.84, 0.301, 15.649], [9.578, 5.88, 21.138], [9.616, 7.632, 23.092], [4.331, 5.875, 21.138], [3.073, 9.382, 22.72], [4.329, 2.382, 21.144], [5.736, 4.124, 21.63], [10.704, 4.115, 19.535], [6.853, 5.873, 21.339], [1.946, 4.105, 17.093], [10.696, 7.672, 19.523], [3.389, 5.613, 16.864], [6.957, 7.659, 15.892], [7.088, 4.429, 16.138], [6.775, 0.627, 15.974], [3.174, 0.542, 18.619], [9.285, 5.557, 15.187], [0.358, 8.995, 12.577], [8.859, 0.861, 15.474], [7.89, 9.383, 18.814], [5.72, 2.352, 17.677], [3.275, 3.828, 13.679], [7.04, 4.198, 18.198], [4.869, 3.576, 14.734], [0.647, 5.65, 13.703], [5.585, 9.354, 17.589], [5.266, 5.793, 15.532], [9.195, 9.475, 14.803], [7.139, 7.505, 12.419], [0.136, 0.243, 13.334], [5.051, 1.976, 15.843], [5.246, 9.306, 15.638]]}, "run_times": ["melt and quench of 2 cells with the learned potential PET-MAD, 64 runs (164 atoms): 2,049 to 6,253 s each on 4 vCPUs (AMD EPYC, Intel Xeon).", "r²SCAN relaxation in VASP, 128 runs (164 atoms): 1,185 to 4,456 s each on 16 vCPUs (AMD EPYC, Intel Xeon).", "HSE06 single point in VASP, 4 runs (164 atoms): 1,251 to 1,996 s each on 16 vCPUs (AMD EPYC, Intel Xeon)."]}